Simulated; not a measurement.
{"formula": "Sr2CdWO6", "space_group": "P2_1/c", "property": "quasiparticle band gap", "method": {"name": "G₀W₀ from r²SCAN, without phonons or spin–orbit coupling, but for the values that name the coupling", "program": "dft", "known_error": "In our tests on 47 oxides of early transition metals, G₀W₀ from r²SCAN was nearly always too wide: by 0.3 eV on average against ten band gaps, and by 1.2 against 37 edges of absorption. With Ti, V or Cr that is probably partly because our basis is incomplete."}, "notes": ["For the gap with spin–orbit coupling, each band edge is moved as the coupling moves it in r²SCAN.", "Excitons absorb light below this gap: by some tens of meV in a covalent semiconductor, by up to several tenths of an eV in an oxide, and by 1 to 4 eV where molecular ions or separate groups, such as NO₂⁻ or VO₄³⁻, hold them.", "The DFT code gives the quasiparticle levels, and our own scripts extrapolate them in plane waves and k-points and interpolate them onto a denser mesh of k-points.", "Coordinates of k are in the reciprocal axes of the conventional cell."], "values": {"band_gap_eV": 5.17, "gap_type": "indirect, but nearly direct", "valence_top_at": "zone-boundary point k = (0.5, 0, −1)", "conduction_bottom_at": "Γ", "least_direct_gap_eV": 5.26, "least_direct_gap_at": "zone-boundary point k = (0.5, 0, −1)", "numerical_error_eV": 0.09, "quasiparticle_weight_at_valence_top": 0.76, "quasiparticle_weight_at_conduction_bottom": 0.8, "gap_between_the_same_states_in_r²SCAN_eV": 3.66, "gap_between_the_same_states_with_bare_exchange_eV": 13.5, "band_gap_with_spin_orbit_eV": 5.04, "least_direct_gap_with_spin_orbit_eV": 5.12}, "structure": {"cell": {"a": 5.734, "b": 5.853, "c": 9.958, "beta": 125.19}, "sites": [["Sr", "4e", 0.2394, 0.0436, 0.7486], ["Cd", "2a", 0, 0, 0], ["W", "2d", 0.5, 0, 0.5], ["O", "4e", 0.1907, 0.187, 0.4609], ["O", "4e", 0.2702, 0.7314, 0.4531], ["O", "4e", 0.3536, 0.0266, 0.2718]], "relaxed_in": "r²SCAN", "starting_structure": "a calculated one from the Materials Project"}, "ground_state": {"method": "r²SCAN", "program": "dft", "energy_above_hull_meV_per_atom": 0, "band_gap_eV": 3.66, "band_gap_with_spin_orbit_eV": 3.53, "magnetic_order": "none"}, "notes_on_the_results": {"notes": ["On 24 k-points, with the screening and the empty bands cut off at 100 eV, G₀W₀'s gap is an unconverged 4.89 eV. Extrapolating the mesh, from 8 and 24 points, changes that by 0.00 eV. Extrapolating the basis, by runs with harder PAW files and cutoffs of up to 260 eV on a coarser mesh, and by a remainder that is fitted to higher cutoffs in small cells, changes it by +0.27 eV. An edge lies between the mesh's points, where the correction is interpolated. The numerical error is about ±0.09 eV, mostly from the basis."]}, "run_times": {"this_property": ["G₀W₀@r²SCAN quasiparticle energies with their ground state, 4 runs (20 atoms): from 14 s (2 k-points, 710 bands, 100 eV screening cutoff) to 76 s (2 k-points, 1,419 bands, 165 eV screening cutoff) on 4 vCPUs (Intel Xeon), summing to 2.9 min.", "G₀W₀@r²SCAN quasiparticle energies with their ground state, 2 runs (20 atoms): 57 s (24 k-points, 710 bands, 100 eV screening cutoff) and 60 s (2 k-points, 2,704 bands, 260 eV screening cutoff) on 16 vCPUs (Intel Xeon).", "r²SCAN single point with band energies (20 atoms, 36 k-points, bands at 8 k-points): 18 s on 4 vCPUs (Intel Xeon).", "r²SCAN+SOC single point with band energies (20 atoms, 36 k-points, with a search for the band edges over many further k-points): 17 s on 16 vCPUs (Intel Xeon).", "Together these used 48 vCPU-minutes."]}}